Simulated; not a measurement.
{"formula": "YbPdSn2", "space_group": "Cmcm", "property": "Bader charges", "method": {"name": "r²SCAN, with Bader's analysis of the density", "program": "our DFT code", "known_error": "In our tests on over 100 crystals, our DFT code's and VASP's mean charges of an element differed by 0.01 e in the median, and by about 0.3 e at most, in perchlorates, where our DFT code's match a calculation with all the electrons."}, "notes": ["A Bader charge is not an oxidation state: in a salt it's usually smaller, and in an alloy it also counts how the atoms share the space.", "Our own script averages the atoms' charges, and gives any maximum of the density on a bond between two like atoms of a non-metal or metalloid to those atoms.", "Electrons between the atoms, as in an electride, count as an atom's unless the density has a maximum there.", "The values leave out spin–orbit coupling.", "The remaining notes are on the crystal's structure and ground state.", "r²SCAN binds trivalent Yb too weakly, by about 0.6 eV for each Yb atom beyond its usual error, and divalent YbCl₂ by 0.4, in our tests against measurement. It also puts Yb's filled 4f levels too high, which narrows the gap of a compound of divalent Yb or closes it."], "caution": "The crystal's structure or ground state is in some doubt; see the notes after the results.", "structure": {"cell": {"a": 4.424, "b": 11.172, "c": 7.342}, "sites": [["Yb", "4c", 0, 0.0727, 0.25], ["Pd", "4c", 0, 0.8019, 0.25], ["Sn", "8f", 0, 0.3613, 0.042]], "relaxed_in": "r²SCAN", "starting_structure": "a measured one from the Crystallography Open Database"}, "values": {"mean_charges_e": {"Yb": 1.37, "Pd": -0.98, "Sn": -0.19}, "mean_basin_volumes_Å3": {"Yb": 17.5, "Pd": 22.1, "Sn": 25.6}}, "ground_state": {"method": "r²SCAN", "program": "our DFT code", "energy_above_hull_meV_per_atom": 0, "magnetic_order": "none"}, "notes_on_the_results": {"notes": ["The remaining notes are on the crystal's structure and ground state.", "Learned potentials relaxed some other structures of this formula and put them higher, and DFT didn't calculate them, so one may still be lower.", "Spin–orbit coupling takes the ground state's density of states at the Fermi level from 0.49 to 1.08 per eV per atom. So large a change may come from a sharp peak, and is then unreliable."]}, "run_times": {"this_property": ["Our DFT code, r²SCAN single point with Bader charges (8 atoms, 540 k-points): 44 s on 4 vCPUs (AMD EPYC)."]}}